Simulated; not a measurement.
{"formula": "CdS", "space_group": "F-43m", "property": "point defect", "of": {"defect": "F on S's site"}, "method": {"name": "DD-RSH-CAM supercell at one k-point, with the atoms relaxed from where r²SCAN left them after a search in PBEsol, and corrected for its size, with r²SCAN's changes of energy in a larger supercell of 128 atoms", "program": "VASP 6.6.1, with our DFT code for the band gap and the permittivities, and pydefect 0.10.1 for the correction", "known_error": "Seventeen donors' levels were 0.19 eV from measured ones on average, but the six deeper than 0.1 eV were 0.4 off and the worst 1.7; those tests had no larger supercell and no relaxation in the hybrid."}, "notes": ["Charges from +1 to −1 were calculated, in a supercell of 54 atoms whose images lie 12.5 Å apart. There, at one mean-value k-point, away from Γ, VASP relaxed nine defect structures with PBEsol, and then, with r²SCAN, the best at each charge that the defect held. A relaxation stops, often at its first step in the second functional, once it is predicted to gain under 4 meV more in the first or 8 meV in the second, and that gain is counted. One that runs out of steps may have up to 50 meV left. The size correction (after Kumagai and Oba) uses a static permittivity of 9.1.", "A DX centre isn't ruled out, since the search has missed that deep state of charge −1 in other such donors. Only the nearest neighbours are listed, so longer bonds may be left out.", "A shallow level's depth isn't the hybrid's own, since the model takes its mass and permittivity from the study in r²SCAN.", "The remaining notes are on the crystal's structure and ground state.", "The gap in r²SCAN is typically 20 to 30% too narrow, by our tests."], "caution": "Some of these results are doubtful; see the notes after them.", "structure": {"cell": {"a": 5.878}, "sites": [["Cd", "4a", 0, 0, 0], ["S", "4c", 0.25, 0.25, 0.25]], "relaxed_in": "r²SCAN", "starting_structure": "a measured one from the Crystallography Open Database"}, "values": {"host_band_gap_eV": 2.68, "stable_charges": [1, 0], "further_charges_may_be_stable": true, "transition_levels": [{"charges": "+1/0", "above_valence_band_eV": 2.66, "below_conduction_band_eV": 0.03, "kind": "shallow donor"}]}, "measured": ["Measured on CdS (P63mc): defect level below the conduction band 35 meV, or 0.035 eV (for F, donor, anion site).", "Measured on CdS (P63mc): defect level below the conduction band 35.1 meV, or 0.0351 eV (for F, donor, S site).", "Measured on CdS (P63mc): defect level below the conduction band 35.1 meV (for F, donor).", "Measured on CdS (P63mc): defect level below the conduction band 35 meV (for F, donor, anion site).", "Measured on CdS (P63mc): defect level below the conduction band 35.1 meV (for F, donor, S site)."], "ground_state": {"method": "r²SCAN", "program": "our DFT code", "energy_above_hull_meV_per_atom": 0, "magnetic_order": "none"}, "notes_on_the_results": {"notes": ["VASP then relaxed the perfect cell and three of the defect's structures in DD-RSH-CAM, on the same lattice. The perfect cell's atoms hardly moved. The valence-band top is the perfect cell's highest level, moved by r²SCAN's step from its k-point to the true top, and the gap of 2.7 eV is DD-RSH-CAM's by our DFT code. DD-RSH-CAM's share of exact exchange falls from 100% at short range to 18% at long range, which is the inverse of the crystal's electronic permittivity, and is half way between at 0.4 Å.", "With r²SCAN, VASP also relaxed the states that are stable or nearly so in a larger supercell, of 128 atoms whose images lie 16.6 Å apart, and corrected them likewise. That changed their energies by −0.03 eV at +1 and −0.06 eV at 0. DD-RSH-CAM wasn't run in that cell, and its energies at those charges are given the same changes.", "As the Fermi level rises through the gap, the defect's charge goes from +1 to 0. (+1/0) is shallow: no deeper state of its electron was found, and a hydrogen-like model with a calculated band mass of 0.17 free-electron masses binds it by roughly 0.027 eV. No negative state was found to be stable in the gap (though the crossing (+1/−1) lies only 0.02 eV inside the conduction band).", "Counting from the valence-band top, the study from r²SCAN's energies, in HSE06's gap of 2.1 eV, has (+1/0) shallow, about 0.027 eV from the conduction-band bottom by a hydrogen-like model.", "At a charge of +1, it has 4 Cd at 2.49 to 2.66 Å, where S had 4 Cd at 2.55 Å.", "At a charge of −1 it can rearrange, but the best such structure that was found misses being stable by 0.06 eV where it comes nearest: it has 2 Cd at 2.17 Å, where S had 4 Cd at 2.55 Å, and lies 1.3 Å off the site.", "The defect's own relaxation in DD-RSH-CAM gained 0.00 eV at +1, 0.01 eV at 0 and 0.53 eV at −1.", "Another form of this crystal is 3 meV per atom lower, so this one may be unstable to a distortion that this supercell can't hold."]}, "run_times": {"this_property": ["Our DFT code, r²SCAN DFPT permittivity and Born charges with their ground state (2 atoms, 7×7×7 k-mesh, 9×9×9 k-mesh for the density and further k-points of its own for the field's response): 16 s on 4 vCPUs (AMD EPYC).", "Our DFT code, RPA@r²SCAN dielectric matrix at one q-point with its ground state (2 atoms, 2×2×2 k-mesh, 456 empty bands, 150 eV screening cutoff): 3 s on 4 vCPUs (AMD EPYC).", "Our DFT code, DD-RSH-CAM single point (2 atoms, 6×6×6 k-mesh): 5 s on 16 vCPUs (AMD EPYC).", "Our DFT code, r²SCAN single point (2 atoms, 6×6×6 k-mesh): 3 s on 4 vCPUs (AMD EPYC).", "Our DFT code, HSE06 single point (2 atoms, 6×6×6 k-mesh): 4 s on 16 vCPUs (AMD EPYC).", "Our DFT code, r²SCAN single point with band energies (2 atoms, 7×7×7 k-mesh, bands at 4 k-points): 4 s on 4 vCPUs (AMD EPYC).", "Our DFT code, r²SCAN DFPT Γ-point phonons, permittivity and Born charges with their ground state (2 atoms, 7×7×7 k-mesh, 9×9×9 k-mesh for the density and further k-points of its own for the field's response): 11 s on 4 vCPUs (AMD EPYC).", "pydefect, finite-size charge corrections, 11 runs: 2 to 3 s each on 4 vCPUs (AMD EPYC), summing to 23 s.", "Its runs, timed or not, include those on the perfect crystal, and the semilocal search for the defect's structures."]}}